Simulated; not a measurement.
{"formula": "Ag3AmSe3", "space_group": "R-3", "property": "electric field gradients and quadrupole couplings", "method": {"name": "r²SCAN", "program": "dft", "known_error": "In our tests on 74 crystals, none a known magnet or with a U, 83 quadrupole couplings lay typically 10% from the measured ones, but small ones can be far off, and in four salts with nearly degenerate d orbitals Fe's Mössbauer splittings were mostly 1.6 to 3 times too large."}, "notes": ["The gradients are for atoms at rest. Vzz is the tensor's principal value of largest size.", "Spin–orbit coupling is left out, which can move the gradients at and beside Am. In our tests it moved some heavy elements' by next to nothing, and Bi's in Bi₂Se₃ by over half.", "The gradients are those of the magnetic state, whose order, uneven filling of the orbitals or slight distortion can give a site a gradient or an asymmetry that the structure's symmetry forbids. Where it makes a site's atoms differ, the largest is given.", "The remaining notes are on the crystal's structure and ground state.", "Nearly all the compounds of Am from which the hull is built are copies of like elements' compounds, so a missing competing phase is likelier than usual.", "A partly filled 5f shell has several states in r²SCAN, and a calculation can end in one that is up to 0.1 eV per atom above the lowest, with another gap and another ranking of the magnetic orders. In our tests against measurement, r²SCAN bound trivalent americium too weakly, by about 0.8 eV for each Am atom, and tetravalent by 0.4. So it can make americium divalent where it really isn't.", "The ground state's moments on americium are the spins alone, without the orbital moments that spin–orbit coupling brings. In trivalent americium, the usual kind, the orbital moment cancels the spin, so americium may really have no moment.", "r²SCAN puts the filled 5f levels of americium too high and the empty ones too low, which can close a gap, and then makes its magnetic order unreliable.", "r²SCAN can give a metal moments that are too large, or that the real one lacks, and can choose the wrong order."], "caution": "Some of these results are doubtful; see the notes after them.", "values": {"sites": {"Ag": {"Vzz_1e21_V_per_m2": -2.75, "asymmetry": 0.62, "Vzz_axis": "towards a neighbouring Se"}, "Am": {"Vzz_1e21_V_per_m2": null}, "Se": {"Vzz_1e21_V_per_m2": 4.01, "asymmetry": 0.59}}}, "structure": {"cell": {"a": 7.485, "c": 21.057}, "sites": [["Ag", "18f", 0.003, 0.344, 0.3729], ["Am", "6c", 0, 0, 0.1665], ["Se", "18f", 0.0008, 0.6658, 0.4245]], "relaxed_in": "r²SCAN", "starting_structure": "a guess, made by putting other elements into another crystal's structure, with its cell estimated from like compounds, by learned potentials and a fit to DFT's volumes"}, "ground_state": {"method": "r²SCAN", "program": "dft", "energy_above_hull_meV_per_atom": 6, "magnetic_order": "ferromagnetic"}, "notes_on_the_results": {"notes": ["In 10²¹ V/m², Vzz comes out as +5.38 (asymmetry 0.00) at Am. That isn't given as a value, since the f shell may be partly filled, and this calculation can't be relied on for which of its orbitals are filled.", "By Löwdin's projections, Ag's d orbitals hold 9.88 electrons, and dxy + dx²−y² − (dxz + dyz)/2 − dz² is +0.02, with z along the axis of Vzz. These counts move charge from anions to cations, so they compare only between sites with like neighbours, and to about 0.03 electron. A positive imbalance makes Vzz more positive, but uneven p orbitals, which aren't counted, often outweigh it.", "At Se, a coarser mesh of k-points may change the gradient by up to a quarter, or by 0.04 × 10²¹ V/m² where it is small.", "The remaining notes are on the crystal's structure and ground state.", "Spin–orbit coupling takes the ground state's density of states at the Fermi level from 0.45 to 0.55 per eV per atom."]}, "run_times": {"this_property": ["r²SCAN single point with electric field gradients, 2 runs (14 atoms, spin-polarised): 2.5 min (320 k-points) and 2.8 min (675 k-points) on 16 vCPUs (Intel Xeon).", "r²SCAN single point (14 atoms, 392 k-points, spin-polarised): 2.8 min on 16 vCPUs (Intel Xeon).", "Together these used 2.2 vCPU-hours."]}}